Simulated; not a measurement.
{"material": "amorphous Ta₀.₈Zn₀.₂O₂.₂ on GaN", "family": "amorphous insulators on GaN and silicon carbide", "design": {"channel": "GaN", "host": "Ta", "guest": "Zn", "share": 0.2, "nitrogen": 0}, "what": "one periodic stack of amorphous Ta₀.₈Zn₀.₂O₂.₂ and GaN(0001), with two interfaces", "formula": "Ga120Ta28Zn7H18N120O86", "method": "Quenched from the melt with the learned potential PET-MAD, and partly relaxed in r²SCAN with the channel's inner planes held. The barriers use this stack's line-up, HSE06 edges for the channel, and dielectric-dependent PBE0 edges for the vibrating glass. The channel is two mirrored halves, whose backs are capped with hydrogen and face each other across a gap.", "check_against_measurements": {"summary": "Barriers for holes were compared with 18 photoemission values from three groups, mostly of simple oxides on GaN. A change of insulator within one group's values was 0.63 eV off, against 1.03 eV for predicting no change, but among the metal oxides alone it was hardly better than predicting no change. Barriers for electrons failed the same check (1.6 eV off, no better than no change), and oxynitrides, the interface's own dipole and the other properties are unchecked.", "properties": {"barrier for holes": {"bar": "missed, with an error in a change of 0.63 eV, where 0.5 was allowed and predicting no change gives 1.03", "least_change_taken_as_resolved": "0.65 eV"}}, "failed": {"barrier for electrons": "an error in a change of 1.63 eV, against a bar of 0.50 and 1.60 for predicting no change"}}, "known_limit": "Against 12 measured cases on GaN and SiC, ten of this method's conduction edges were within about 0.8 eV, as often high as low. MgO's was about 3 eV too low, and that of an oxide of Al and Ti 1.5 eV too high. So a change in the barrier for electrons between insulators was no better than predicting none.", "caveats": ["By our own rule, a cell is partly crystallised if its cations' strongest Bragg peak is over half a perfect crystal's. Glassy ones have 0.15 to 0.4 of it, and some lie between.", "The hybrid's gaps of these glasses can miss those of real films by about 2 eV either way. Silica's is 9.9 eV against a measured 8.9 (Afanas'ev and Stesmans, 2000), and MgO's barriers on GaN are 2.3 eV for holes and 0.1 for electrons, against a measured 1.2 and 2.8 (Supardan and colleagues, 2019)."], "against_photoemission": "This very pair wasn't compared. In the check's Ta₂O₅ on GaN, the insulator's conduction edge over the channel's valence edge is 0.78 eV above one group's measured value, and the barrier for holes is 0.44 eV above one group's measured value. This design may miss by another amount.", "quench_ps": 14.4, "partly_crystallised": false, "strongest_bragg_peak_of_the_cations": 0.387, "barriers_ev": {"electrons": 1.375, "holes": 1.131}, "r2scan_gap_at_one_k_point_ev": 2.405, "largest_force_left_ev_angstrom": 0.08, "structure_from_learned_potential": {"lattice_angstrom": [[9.567, 5.524, 0.0], [-9.567, 5.524, 0.0], [0.0, 0.0, 46.429]], "sites_fractional": [["Ga", 0.004, 0.5099, 0.6035], ["Ga", 0.1682, 0.8362, 0.6033], ["Ga", 0.0024, 0.0049, 0.6028], ["Ga", 0.169, 0.3389, 0.604], ["Ga", 0.3339, 0.6708, 0.6039], ["Ga", 0.3343, 0.1708, 0.6049], ["Ga", 0.5039, 0.51, 0.6053], ["Ga", 0.672, 0.8414, 0.6022], ["Ga", 0.5033, 0.0036, 0.6042], ["Ga", 0.6766, 0.3437, 0.6082], ["Ga", 0.8332, 0.6747, 0.6036], ["Ga", 0.836, 0.1735, 0.6035], ["N", 0.1697, 0.6724, 0.5893], ["N", 0.3365, 0.0046, 0.5913], ["N", 0.1693, 0.173, 0.5904], ["N", 0.3366, 0.5041, 0.5906], ["N", 0.5015, 0.8356, 0.5902], ["N", 0.506, 0.3406, 0.5935], ["N", 0.6682, 0.6727, 0.5895], ["N", 0.8377, 0.0082, 0.5895], ["N", 0.6684, 0.1753, 0.5913], ["N", 0.8358, 0.5081, 0.5911], ["N", 0.0016, 0.8373, 0.5894], ["N", 0.002, 0.34, 0.5906], ["Ga", 0.1669, 0.6673, 0.5479], ["Ga", 0.3338, 0.0005, 0.5487], ["Ga", 0.1672, 0.1676, 0.5484], ["Ga", 0.3341, 0.5006, 0.5486], ["Ga", 0.4997, 0.8332, 0.5483], ["Ga", 0.5017, 0.3347, 0.5498], ["Ga", 0.6668, 0.6671, 0.548], ["Ga", 0.8342, 0.0012, 0.5478], ["Ga", 0.6668, 0.1685, 0.549], ["Ga", 0.8332, 0.5006, 0.5488], ["Ga", 1.0, 0.8333, 0.548], ["Ga", 0.0004, 0.3341, 0.5485], ["N", 0.0, 0.5, 0.5346], ["N", 0.1667, 0.8333, 0.5346], ["N", 0.0, 0.0, 0.5346], ["N", 0.1667, 0.3333, 0.5346], ["N", 0.3333, 0.6667, 0.5346], ["N", 0.3333, 0.1667, 0.5346], ["N", 0.5, 0.5, 0.5346], ["N", 0.6667, 0.8333, 0.5346], ["N", 0.5, 0.0, 0.5346], ["N", 0.6667, 0.3333, 0.5346], ["N", 0.8333, 0.6667, 0.5346], ["N", 0.8333, 0.1667, 0.5346], ["Ga", 0.0, 0.5, 0.4924], ["Ga", 0.1667, 0.8333, 0.4924], ["Ga", 0.0, 0.0, 0.4924], ["Ga", 0.1667, 0.3333, 0.4924], ["Ga", 0.3333, 0.6667, 0.4924], ["Ga", 0.3333, 0.1667, 0.4924], ["Ga", 0.5, 0.5, 0.4924], ["Ga", 0.6667, 0.8333, 0.4924], ["Ga", 0.5, 0.0, 0.4924], ["Ga", 0.6667, 0.3333, 0.4924], ["Ga", 0.8333, 0.6667, 0.4924], ["Ga", 0.8333, 0.1667, 0.4924], ["N", 0.1667, 0.6667, 0.4787], ["N", 0.3333, 1.0, 0.4787], ["N", 0.1667, 0.1667, 0.4787], ["N", 0.3333, 0.5, 0.4787], ["N", 0.5, 0.8333, 0.4787], ["N", 0.5, 0.3333, 0.4787], ["N", 0.6667, 0.6667, 0.4787], ["N", 0.8333, 1.0, 0.4787], ["N", 0.6667, 0.1667, 0.4787], ["N", 0.8333, 0.5, 0.4787], ["N", 0.0, 0.8333, 0.4787], ["N", 1.0, 0.3333, 0.4787], ["Ga", 0.1667, 0.6667, 0.4365], ["Ga", 0.3333, 1.0, 0.4365], ["Ga", 0.1667, 0.1667, 0.4365], ["Ga", 0.3333, 0.5, 0.4365], ["Ga", 0.5, 0.8333, 0.4365], ["Ga", 0.5, 0.3333, 0.4365], ["Ga", 0.6667, 0.6667, 0.4365], ["Ga", 0.8333, 1.0, 0.4365], ["Ga", 0.6667, 0.1667, 0.4365], ["Ga", 0.8333, 0.5, 0.4365], ["Ga", 0.0, 0.8333, 0.4365], ["Ga", 1.0, 0.3333, 0.4365], ["N", 0.0, 0.5, 0.4227], ["N", 0.1667, 0.8333, 0.4227], ["N", 0.0, 0.0, 0.4227], ["N", 0.1667, 0.3333, 0.4227], ["N", 0.3333, 0.6667, 0.4227], ["N", 0.3333, 0.1667, 0.4227], ["N", 0.5, 0.5, 0.4227], ["N", 0.6667, 0.8333, 0.4227], ["N", 0.5, 0.0, 0.4227], ["N", 0.6667, 0.3333, 0.4227], ["N", 0.8333, 0.6667, 0.4227], ["N", 0.8333, 0.1667, 0.4227], ["Ga", 0.0, 0.5, 0.3806], ["Ga", 0.1667, 0.8333, 0.3806], ["Ga", 0.0, 0.0, 0.3806], ["Ga", 0.1667, 0.3333, 0.3806], ["Ga", 0.3333, 0.6667, 0.3806], ["Ga", 0.3333, 0.1667, 0.3806], ["Ga", 0.5, 0.5, 0.3806], ["Ga", 0.6667, 0.8333, 0.3806], ["Ga", 0.5, 0.0, 0.3806], ["Ga", 0.6667, 0.3333, 0.3806], ["Ga", 0.8333, 0.6667, 0.3806], ["Ga", 0.8333, 0.1667, 0.3806], ["N", 0.1667, 0.6667, 0.3668], ["N", 0.3333, 1.0, 0.3668], ["N", 0.1667, 0.1667, 0.3668], ["N", 0.3333, 0.5, 0.3668], ["N", 0.5, 0.8333, 0.3668], ["N", 0.5, 0.3333, 0.3668], ["N", 0.6667, 0.6667, 0.3668], ["N", 0.8333, 1.0, 0.3668], ["N", 0.6667, 0.1667, 0.3668], ["N", 0.8333, 0.5, 0.3668], ["N", 0.0, 0.8333, 0.3668], ["N", 1.0, 0.3333, 0.3668], ["H", 0.3333, 1.0, 0.3448], ["H", 0.1667, 0.1667, 0.3448], ["H", 0.3333, 0.5, 0.3448], ["H", 0.5, 0.8333, 0.3448], ["H", 0.6667, 0.6667, 0.3448], ["H", 0.6667, 0.1667, 0.3448], ["H", 0.8333, 0.5, 0.3448], ["H", 0.0, 0.8333, 0.3448], ["H", 1.0, 0.3333, 0.3448], ["Ga", 0.9966, 0.4999, 0.9993], ["Ga", 0.166, 0.8314, 0.9995], ["Ga", 0.0028, 0.9995, 0.0019], ["Ga", 0.1661, 0.3356, 0.0], ["Ga", 0.3269, 0.6638, 0.0026], ["Ga", 0.3376, 0.165, 0.9972], ["Ga", 0.4953, 0.5022, 0.9992], ["Ga", 0.6638, 0.8292, 0.0018], ["Ga", 0.497, 0.9936, 0.0], ["Ga", 0.6646, 0.3281, 0.9993], ["Ga", 0.8309, 0.665, 0.0016], ["Ga", 0.8319, 0.1655, 0.002], ["N", 0.1605, 0.6649, 0.0148], ["N", 0.332, 0.9973, 0.0133], ["N", 0.1712, 0.1689, 0.0125], ["N", 0.3307, 0.4993, 0.0153], ["N", 0.4976, 0.8297, 0.0144], ["N", 0.5002, 0.3355, 0.0121], ["N", 0.6638, 0.6633, 0.0141], ["N", 0.8334, 0.9978, 0.0149], ["N", 0.6625, 0.1609, 0.0142], ["N", 0.8281, 0.4952, 0.0138], ["N", 0.0011, 0.8325, 0.0143], ["N", 0.9981, 0.3343, 0.0135], ["Ga", 0.1653, 0.6665, 0.0562], ["Ga", 0.333, 0.9998, 0.0554], ["Ga", 0.1685, 0.1677, 0.0552], ["Ga", 0.3334, 0.4998, 0.0564], ["Ga", 0.4998, 0.8334, 0.0563], ["Ga", 0.5001, 0.3338, 0.0548], ["Ga", 0.6659, 0.6657, 0.0561], ["Ga", 0.8335, 0.9997, 0.0564], ["Ga", 0.6658, 0.1659, 0.056], ["Ga", 0.8326, 0.4987, 0.0557], ["Ga", 0.0008, 0.8332, 0.0561], ["Ga", 0.0004, 0.3343, 0.0557], ["N", 0.0, 0.5, 0.0697], ["N", 0.1667, 0.8333, 0.0697], ["N", 0.0, 0.0, 0.0697], ["N", 0.1667, 0.3333, 0.0697], ["N", 0.3333, 0.6667, 0.0697], ["N", 0.3333, 0.1667, 0.0697], ["N", 0.5, 0.5, 0.0697], ["N", 0.6667, 0.8333, 0.0697], ["N", 0.5, 0.0, 0.0697], ["N", 0.6667, 0.3333, 0.0697], ["N", 0.8333, 0.6667, 0.0697], ["N", 0.8333, 0.1667, 0.0697], ["Ga", 0.0, 0.5, 0.1119], ["Ga", 0.1667, 0.8333, 0.1119], ["Ga", 0.0, 0.0, 0.1119], ["Ga", 0.1667, 0.3333, 0.1119], ["Ga", 0.3333, 0.6667, 0.1119], ["Ga", 0.3333, 0.1667, 0.1119], ["Ga", 0.5, 0.5, 0.1119], ["Ga", 0.6667, 0.8333, 0.1119], ["Ga", 0.5, 0.0, 0.1119], ["Ga", 0.6667, 0.3333, 0.1119], ["Ga", 0.8333, 0.6667, 0.1119], ["Ga", 0.8333, 0.1667, 0.1119], ["N", 0.1667, 0.6667, 0.1257], ["N", 0.3333, 1.0, 0.1257], ["N", 0.1667, 0.1667, 0.1257], ["N", 0.3333, 0.5, 0.1257], ["N", 0.5, 0.8333, 0.1257], ["N", 0.5, 0.3333, 0.1257], ["N", 0.6667, 0.6667, 0.1257], ["N", 0.8333, 1.0, 0.1257], ["N", 0.6667, 0.1667, 0.1257], ["N", 0.8333, 0.5, 0.1257], ["N", 0.0, 0.8333, 0.1257], ["N", 1.0, 0.3333, 0.1257], ["Ga", 0.1667, 0.6667, 0.1678], ["Ga", 0.3333, 1.0, 0.1678], ["Ga", 0.1667, 0.1667, 0.1678], ["Ga", 0.3333, 0.5, 0.1678], ["Ga", 0.5, 0.8333, 0.1678], ["Ga", 0.5, 0.3333, 0.1678], ["Ga", 0.6667, 0.6667, 0.1678], ["Ga", 0.8333, 1.0, 0.1678], ["Ga", 0.6667, 0.1667, 0.1678], ["Ga", 0.8333, 0.5, 0.1678], ["Ga", 0.0, 0.8333, 0.1678], ["Ga", 1.0, 0.3333, 0.1678], ["N", 0.0, 0.5, 0.1816], ["N", 0.1667, 0.8333, 0.1816], ["N", 0.0, 0.0, 0.1816], ["N", 0.1667, 0.3333, 0.1816], ["N", 0.3333, 0.6667, 0.1816], ["N", 0.3333, 0.1667, 0.1816], ["N", 0.5, 0.5, 0.1816], ["N", 0.6667, 0.8333, 0.1816], ["N", 0.5, 0.0, 0.1816], ["N", 0.6667, 0.3333, 0.1816], ["N", 0.8333, 0.6667, 0.1816], ["N", 0.8333, 0.1667, 0.1816], ["Ga", 0.0, 0.5, 0.2238], ["Ga", 0.1667, 0.8333, 0.2238], ["Ga", 0.0, 0.0, 0.2238], ["Ga", 0.1667, 0.3333, 0.2238], ["Ga", 0.3333, 0.6667, 0.2238], ["Ga", 0.3333, 0.1667, 0.2238], ["Ga", 0.5, 0.5, 0.2238], ["Ga", 0.6667, 0.8333, 0.2238], ["Ga", 0.5, 0.0, 0.2238], ["Ga", 0.6667, 0.3333, 0.2238], ["Ga", 0.8333, 0.6667, 0.2238], ["Ga", 0.8333, 0.1667, 0.2238], ["N", 0.1667, 0.6667, 0.2375], ["N", 0.3333, 1.0, 0.2375], ["N", 0.1667, 0.1667, 0.2375], ["N", 0.3333, 0.5, 0.2375], ["N", 0.5, 0.8333, 0.2375], ["N", 0.5, 0.3333, 0.2375], ["N", 0.6667, 0.6667, 0.2375], ["N", 0.8333, 1.0, 0.2375], ["N", 0.6667, 0.1667, 0.2375], ["N", 0.8333, 0.5, 0.2375], ["N", 0.0, 0.8333, 0.2375], ["N", 1.0, 0.3333, 0.2375], ["H", 0.3333, 1.0, 0.2595], ["H", 0.1667, 0.1667, 0.2595], ["H", 0.3333, 0.5, 0.2595], ["H", 0.5, 0.8333, 0.2595], ["H", 0.6667, 0.6667, 0.2595], ["H", 0.6667, 0.1667, 0.2595], ["H", 0.8333, 0.5, 0.2595], ["H", 0.0, 0.8333, 0.2595], ["H", 1.0, 0.3333, 0.2595], ["O", 0.8219, 0.702, 0.6438], ["O", 0.2854, 0.5729, 0.6981], ["O", 0.8486, 0.9969, 0.906], ["O", 0.9495, 0.479, 0.7569], ["O", 0.1824, 0.3751, 0.9614], ["O", 0.7484, 0.0286, 0.8508], ["Ta", 0.403, 0.7361, 0.7208], ["O", 0.3923, 0.976, 0.9103], ["O", 0.4831, 0.414, 0.755], ["O", 0.3714, 0.1537, 0.9591], ["Ta", 0.8392, 0.1429, 0.8801], ["O", 0.6457, 0.603, 0.8822], ["Ta", 0.5435, 0.495, 0.8484], ["O", 0.4668, 0.103, 0.7982], ["O", 0.5361, 0.4288, 0.8066], ["Ta", 0.7694, 0.3245, 0.7487], ["Ta", 0.0068, 0.842, 0.6631], ["O", 0.8219, 0.1577, 0.6432], ["Ta", 0.3201, 0.5146, 0.9379], ["Ta", 0.0554, 0.1151, 0.7875], ["Ta", 0.0509, 0.5216, 0.8834], ["O", 0.3931, 0.3717, 0.6873], ["O", 0.0519, 0.1348, 0.7473], ["O", 0.2788, 0.1847, 0.7837], ["O", 0.8692, 0.0455, 0.7943], ["O", 0.015, 0.5209, 0.6436], ["O", 0.295, 0.6511, 0.6425], ["O", 0.1693, 0.3593, 0.6438], ["O", 0.1198, 0.5403, 0.7984], ["Ta", 0.0944, 0.6581, 0.7702], ["O", 0.3029, 0.6676, 0.9634], ["O", 0.9841, 0.5302, 0.9606], ["O", 0.3137, 0.1615, 0.644], ["O", 0.9391, 0.7902, 0.9093], ["O", 0.5331, 0.9249, 0.7407], ["O", 0.444, 0.2857, 0.8569], ["Zn", 0.6763, 0.8829, 0.821], ["Ta", 0.9708, 0.0403, 0.7104], ["Ta", 0.0616, 0.8198, 0.8283], ["O", 0.1024, 0.9714, 0.6947], ["O", 0.4666, 0.5327, 0.961], ["O", 0.5642, 0.7913, 0.6888], ["Ta", 0.6849, 0.0165, 0.6647], ["O", 0.1628, 0.8154, 0.9585], ["Zn", 0.2085, 0.3373, 0.8797], ["O", 0.662, 0.2787, 0.9609], ["O", 0.9248, 0.8314, 0.8552], ["O", 0.213, 0.8192, 0.8019], ["Ta", 0.3864, 0.1189, 0.877], ["Ta", 0.8423, 0.6551, 0.8785], ["O", 0.5449, 0.1974, 0.7466], ["Ta", 0.8441, 0.717, 0.7279], ["O", 0.5329, 0.5711, 0.6438], ["Ta", 0.866, 0.4679, 0.6766], ["O", 0.7578, 0.3943, 0.7111], ["O", 0.0073, 0.9857, 0.642], ["Ta", 0.9837, 0.6732, 0.9393], ["O", 0.7308, 0.6234, 0.7598], ["Ta", 0.6579, 0.7051, 0.6687], ["O", 0.0277, 0.1795, 0.8742], ["O", 0.0125, 0.6619, 0.8587], ["Ta", 0.2764, 0.1883, 0.6813], ["O", 0.993, 0.0002, 0.9617], ["O", 0.396, 0.7023, 0.9152], ["Ta", 0.3228, 0.8044, 0.932], ["Zn", 0.48, 0.484, 0.7182], ["Zn", 0.321, 0.228, 0.9292], ["O", 0.8697, 0.8867, 0.7414], ["Ta", 0.3956, 0.9519, 0.8222], ["O", 0.648, 0.8048, 0.7812], ["O", 0.8851, 0.5395, 0.9051], ["O", 0.012, 0.7377, 0.7447], ["O", 0.5323, 0.9885, 0.6426], ["O", 0.4948, 0.0594, 0.8557], ["O", 0.3488, 0.4585, 0.8494], ["O", 0.6796, 0.8414, 0.962], ["O", 0.1417, 0.4611, 0.9084], ["O", 0.0562, 0.9608, 0.8064], ["O", 0.7296, 0.3831, 0.6474], ["Ta", 0.8349, 0.9919, 0.9465], ["O", 0.6244, 0.1147, 0.6921], ["O", 0.1503, 0.7011, 0.9109], ["O", 0.7, 0.1297, 0.9107], ["O", 0.3647, 0.1192, 0.7056], ["O", 0.9564, 0.6681, 0.8017], ["O", 0.6989, 0.351, 0.7844], ["O", 0.9345, 0.6573, 0.6895], ["O", 0.4866, 0.6428, 0.7418], ["O", 0.7023, 0.8685, 0.6425], ["O", 0.2382, 0.9469, 0.8492], ["O", 0.4837, 0.9695, 0.9593], ["O", 0.1694, 0.5391, 0.853], ["O", 0.8218, 0.0555, 0.6978], ["Ta", 0.562, 0.6103, 0.7799], ["Ta", 0.4804, 0.0453, 0.7173], ["O", 0.3723, 0.5501, 0.7933], ["O", 0.8501, 0.8391, 0.6903], ["O", 0.1136, 0.2014, 0.692], ["O", 0.2541, 0.696, 0.7492], ["O", 0.7373, 0.5076, 0.8474], ["Ta", 0.1675, 0.5005, 0.6646], ["Ta", 0.4684, 0.2682, 0.7794], ["Ta", 0.2219, 0.475, 0.8181], ["O", 0.5096, 0.2379, 0.9077], ["O", 0.6682, 0.603, 0.702], ["O", 0.8366, 0.1451, 0.9624], ["O", 0.6102, 0.6598, 0.8246], ["O", 0.119, 0.2846, 0.8098], ["O", 0.3373, 0.3893, 0.9114], ["Ta", 0.5648, 0.1406, 0.9339], ["O", 0.2168, 0.0947, 0.8949], ["O", 0.902, 0.3385, 0.8731], ["O", 0.8528, 0.6831, 0.9625], ["O", 0.4843, 0.8533, 0.8197], ["Zn", 0.0172, 0.987, 0.8875], ["Zn", 0.7205, 0.9801, 0.7606], ["Zn", 0.7894, 0.4992, 0.8094], ["O", 0.353, 0.8647, 0.7024], ["O", 0.1377, 0.8205, 0.6427], ["O", 0.7911, 0.1742, 0.7503], ["O", 0.9969, 0.4191, 0.6901]]}, "structure_after_r2scan": {"lattice_angstrom": [[9.567, 5.524, 0.0], [-9.567, 5.524, 0.0], [0.0, 0.0, 46.429]], "sites_fractional": [["Ga", 0.0027, 0.5066, 0.6036], ["Ga", 0.167, 0.8332, 0.6032], ["Ga", 0.0017, 0.0017, 0.6032], ["Ga", 0.168, 0.3356, 0.6037], ["Ga", 0.3321, 0.6672, 0.604], ["Ga", 0.3337, 0.168, 0.6046], ["Ga", 0.5025, 0.5067, 0.6052], ["Ga", 0.6705, 0.8377, 0.6024], ["Ga", 0.5022, 0.0004, 0.6043], ["Ga", 0.6751, 0.3402, 0.608], ["Ga", 0.8321, 0.6715, 0.6034], ["Ga", 0.8345, 0.1701, 0.6036], ["N", 0.1683, 0.6694, 0.5893], ["N", 0.3356, 0.0016, 0.5911], ["N", 0.1682, 0.1696, 0.5904], ["N", 0.3355, 0.5012, 0.5904], ["N", 0.5004, 0.8324, 0.5903], ["N", 0.5051, 0.3379, 0.5933], ["N", 0.6671, 0.6701, 0.5895], ["N", 0.8368, 0.005, 0.5897], ["N", 0.6673, 0.1722, 0.5912], ["N", 0.8349, 0.5053, 0.591], ["N", 0.0006, 0.8347, 0.5893], ["N", 0.0007, 0.3369, 0.5906], ["Ga", 0.1668, 0.667, 0.548], ["Ga", 0.3337, 0.0, 0.5487], ["Ga", 0.1668, 0.1671, 0.5484], ["Ga", 0.334, 0.5003, 0.5486], ["Ga", 0.4996, 0.8328, 0.5484], ["Ga", 0.5016, 0.3344, 0.5498], ["Ga", 0.6666, 0.6668, 0.548], ["Ga", 0.8341, 0.0009, 0.548], ["Ga", 0.6666, 0.168, 0.549], ["Ga", 0.8332, 0.5004, 0.5488], ["Ga", 0.9999, 0.8331, 0.548], ["Ga", 0.0001, 0.3338, 0.5485], ["N", 0.0, 0.5, 0.5346], ["N", 0.1667, 0.8333, 0.5346], ["N", 0.0, 0.0, 0.5346], ["N", 0.1667, 0.3333, 0.5346], ["N", 0.3333, 0.6667, 0.5346], ["N", 0.3333, 0.1667, 0.5346], ["N", 0.5, 0.5, 0.5346], ["N", 0.6667, 0.8333, 0.5346], ["N", 0.5, 0.0, 0.5346], ["N", 0.6667, 0.3333, 0.5346], ["N", 0.8333, 0.6667, 0.5346], ["N", 0.8333, 0.1667, 0.5346], ["Ga", 0.0, 0.5, 0.4924], ["Ga", 0.1667, 0.8333, 0.4924], ["Ga", 0.0, 0.0, 0.4924], ["Ga", 0.1667, 0.3333, 0.4924], ["Ga", 0.3333, 0.6667, 0.4924], ["Ga", 0.3333, 0.1667, 0.4924], ["Ga", 0.5, 0.5, 0.4924], ["Ga", 0.6667, 0.8333, 0.4924], ["Ga", 0.5, 0.0, 0.4924], ["Ga", 0.6667, 0.3333, 0.4924], ["Ga", 0.8333, 0.6667, 0.4924], ["Ga", 0.8333, 0.1667, 0.4924], ["N", 0.1667, 0.6667, 0.4787], ["N", 0.3333, 1.0, 0.4787], ["N", 0.1667, 0.1667, 0.4787], ["N", 0.3333, 0.5, 0.4787], ["N", 0.5, 0.8333, 0.4787], ["N", 0.5, 0.3333, 0.4787], ["N", 0.6667, 0.6667, 0.4787], ["N", 0.8333, 1.0, 0.4787], ["N", 0.6667, 0.1667, 0.4787], ["N", 0.8333, 0.5, 0.4787], ["N", 0.0, 0.8333, 0.4787], ["N", 1.0, 0.3333, 0.4787], ["Ga", 0.1667, 0.6667, 0.4365], ["Ga", 0.3333, 1.0, 0.4365], ["Ga", 0.1667, 0.1667, 0.4365], ["Ga", 0.3333, 0.5, 0.4365], ["Ga", 0.5, 0.8333, 0.4365], ["Ga", 0.5, 0.3333, 0.4365], ["Ga", 0.6667, 0.6667, 0.4365], ["Ga", 0.8333, 1.0, 0.4365], ["Ga", 0.6667, 0.1667, 0.4365], ["Ga", 0.8333, 0.5, 0.4365], ["Ga", 0.0, 0.8333, 0.4365], ["Ga", 1.0, 0.3333, 0.4365], ["N", 0.0, 0.5, 0.4227], ["N", 0.1667, 0.8333, 0.4227], ["N", 0.0, 0.0, 0.4227], ["N", 0.1667, 0.3333, 0.4227], ["N", 0.3333, 0.6667, 0.4227], ["N", 0.3333, 0.1667, 0.4227], ["N", 0.5, 0.5, 0.4227], ["N", 0.6667, 0.8333, 0.4227], ["N", 0.5, 0.0, 0.4227], ["N", 0.6667, 0.3333, 0.4227], ["N", 0.8333, 0.6667, 0.4227], ["N", 0.8333, 0.1667, 0.4227], ["Ga", 0.0, 0.5, 0.3806], ["Ga", 0.1667, 0.8333, 0.3806], ["Ga", 0.0, 0.0, 0.3806], ["Ga", 0.1667, 0.3333, 0.3806], ["Ga", 0.3333, 0.6667, 0.3806], ["Ga", 0.3333, 0.1667, 0.3806], ["Ga", 0.5, 0.5, 0.3806], ["Ga", 0.6667, 0.8333, 0.3806], ["Ga", 0.5, 0.0, 0.3806], ["Ga", 0.6667, 0.3333, 0.3806], ["Ga", 0.8333, 0.6667, 0.3806], ["Ga", 0.8333, 0.1667, 0.3806], ["N", 0.1667, 0.6667, 0.3668], ["N", 0.3333, 1.0, 0.3668], ["N", 0.1667, 0.1667, 0.3668], ["N", 0.3333, 0.5, 0.3668], ["N", 0.5, 0.8333, 0.3668], ["N", 0.5, 0.3333, 0.3668], ["N", 0.6667, 0.6667, 0.3668], ["N", 0.8333, 1.0, 0.3668], ["N", 0.6667, 0.1667, 0.3668], ["N", 0.8333, 0.5, 0.3668], ["N", 0.0, 0.8333, 0.3668], ["N", 1.0, 0.3333, 0.3668], ["H", 0.3333, 1.0, 0.3448], ["H", 0.1667, 0.1667, 0.3448], ["H", 0.3333, 0.5, 0.3448], ["H", 0.5, 0.8333, 0.3448], ["H", 0.6667, 0.6667, 0.3448], ["H", 0.6667, 0.1667, 0.3448], ["H", 0.8333, 0.5, 0.3448], ["H", 0.0, 0.8333, 0.3448], ["H", 1.0, 0.3333, 0.3448], ["Ga", 0.9965, 0.4983, 0.9992], ["Ga", 0.1659, 0.8298, 0.9993], ["Ga", 0.0024, 0.9983, 0.0016], ["Ga", 0.1666, 0.3345, 0.9999], ["Ga", 0.327, 0.6621, 0.0025], ["Ga", 0.3368, 0.163, 0.9971], ["Ga", 0.4962, 0.5006, 0.9993], ["Ga", 0.6635, 0.828, 0.0019], ["Ga", 0.4966, 0.9921, 0.0001], ["Ga", 0.6642, 0.3262, 0.9989], ["Ga", 0.8313, 0.6635, 0.0014], ["Ga", 0.8323, 0.1647, 0.0017], ["N", 0.1608, 0.6636, 0.0146], ["N", 0.3318, 0.9956, 0.0133], ["N", 0.1708, 0.1675, 0.0124], ["N", 0.3316, 0.4984, 0.0151], ["N", 0.4974, 0.8284, 0.0144], ["N", 0.5001, 0.3336, 0.012], ["N", 0.6645, 0.6625, 0.0141], ["N", 0.8333, 0.9969, 0.0148], ["N", 0.6625, 0.1596, 0.014], ["N", 0.8279, 0.4935, 0.0136], ["N", 0.0014, 0.8315, 0.014], ["N", 0.9988, 0.3332, 0.0134], ["Ga", 0.1653, 0.6664, 0.0561], ["Ga", 0.3329, 0.9995, 0.0554], ["Ga", 0.1683, 0.1675, 0.0552], ["Ga", 0.3334, 0.4997, 0.0563], ["Ga", 0.4997, 0.8332, 0.0563], ["Ga", 0.5, 0.3335, 0.0548], ["Ga", 0.666, 0.6655, 0.056], ["Ga", 0.8335, 0.9997, 0.0564], ["Ga", 0.6658, 0.1658, 0.0559], ["Ga", 0.8324, 0.4985, 0.0556], ["Ga", 0.0008, 0.8332, 0.056], ["Ga", 0.0004, 0.3342, 0.0557], ["N", 0.0, 0.5, 0.0697], ["N", 0.1667, 0.8333, 0.0697], ["N", 0.0, 0.0, 0.0697], ["N", 0.1667, 0.3333, 0.0697], ["N", 0.3333, 0.6667, 0.0697], ["N", 0.3333, 0.1667, 0.0697], ["N", 0.5, 0.5, 0.0697], ["N", 0.6667, 0.8333, 0.0697], ["N", 0.5, 0.0, 0.0697], ["N", 0.6667, 0.3333, 0.0697], ["N", 0.8333, 0.6667, 0.0697], ["N", 0.8333, 0.1667, 0.0697], ["Ga", 0.0, 0.5, 0.1119], ["Ga", 0.1667, 0.8333, 0.1119], ["Ga", 0.0, 0.0, 0.1119], ["Ga", 0.1667, 0.3333, 0.1119], ["Ga", 0.3333, 0.6667, 0.1119], ["Ga", 0.3333, 0.1667, 0.1119], ["Ga", 0.5, 0.5, 0.1119], ["Ga", 0.6667, 0.8333, 0.1119], ["Ga", 0.5, 0.0, 0.1119], ["Ga", 0.6667, 0.3333, 0.1119], ["Ga", 0.8333, 0.6667, 0.1119], ["Ga", 0.8333, 0.1667, 0.1119], ["N", 0.1667, 0.6667, 0.1257], ["N", 0.3333, 1.0, 0.1257], ["N", 0.1667, 0.1667, 0.1257], ["N", 0.3333, 0.5, 0.1257], ["N", 0.5, 0.8333, 0.1257], ["N", 0.5, 0.3333, 0.1257], ["N", 0.6667, 0.6667, 0.1257], ["N", 0.8333, 1.0, 0.1257], ["N", 0.6667, 0.1667, 0.1257], ["N", 0.8333, 0.5, 0.1257], ["N", 0.0, 0.8333, 0.1257], ["N", 1.0, 0.3333, 0.1257], ["Ga", 0.1667, 0.6667, 0.1678], ["Ga", 0.3333, 1.0, 0.1678], ["Ga", 0.1667, 0.1667, 0.1678], ["Ga", 0.3333, 0.5, 0.1678], ["Ga", 0.5, 0.8333, 0.1678], ["Ga", 0.5, 0.3333, 0.1678], ["Ga", 0.6667, 0.6667, 0.1678], ["Ga", 0.8333, 1.0, 0.1678], ["Ga", 0.6667, 0.1667, 0.1678], ["Ga", 0.8333, 0.5, 0.1678], ["Ga", 0.0, 0.8333, 0.1678], ["Ga", 1.0, 0.3333, 0.1678], ["N", 0.0, 0.5, 0.1816], ["N", 0.1667, 0.8333, 0.1816], ["N", 0.0, 0.0, 0.1816], ["N", 0.1667, 0.3333, 0.1816], ["N", 0.3333, 0.6667, 0.1816], ["N", 0.3333, 0.1667, 0.1816], ["N", 0.5, 0.5, 0.1816], ["N", 0.6667, 0.8333, 0.1816], ["N", 0.5, 0.0, 0.1816], ["N", 0.6667, 0.3333, 0.1816], ["N", 0.8333, 0.6667, 0.1816], ["N", 0.8333, 0.1667, 0.1816], ["Ga", 0.0, 0.5, 0.2238], ["Ga", 0.1667, 0.8333, 0.2238], ["Ga", 0.0, 0.0, 0.2238], ["Ga", 0.1667, 0.3333, 0.2238], ["Ga", 0.3333, 0.6667, 0.2238], ["Ga", 0.3333, 0.1667, 0.2238], ["Ga", 0.5, 0.5, 0.2238], ["Ga", 0.6667, 0.8333, 0.2238], ["Ga", 0.5, 0.0, 0.2238], ["Ga", 0.6667, 0.3333, 0.2238], ["Ga", 0.8333, 0.6667, 0.2238], ["Ga", 0.8333, 0.1667, 0.2238], ["N", 0.1667, 0.6667, 0.2375], ["N", 0.3333, 1.0, 0.2375], ["N", 0.1667, 0.1667, 0.2375], ["N", 0.3333, 0.5, 0.2375], ["N", 0.5, 0.8333, 0.2375], ["N", 0.5, 0.3333, 0.2375], ["N", 0.6667, 0.6667, 0.2375], ["N", 0.8333, 1.0, 0.2375], ["N", 0.6667, 0.1667, 0.2375], ["N", 0.8333, 0.5, 0.2375], ["N", 0.0, 0.8333, 0.2375], ["N", 1.0, 0.3333, 0.2375], ["H", 0.3333, 1.0, 0.2595], ["H", 0.1667, 0.1667, 0.2595], ["H", 0.3333, 0.5, 0.2595], ["H", 0.5, 0.8333, 0.2595], ["H", 0.6667, 0.6667, 0.2595], ["H", 0.6667, 0.1667, 0.2595], ["H", 0.8333, 0.5, 0.2595], ["H", 0.0, 0.8333, 0.2595], ["H", 1.0, 0.3333, 0.2595], ["O", 0.819, 0.6952, 0.6434], ["O", 0.2816, 0.5592, 0.6978], ["O", 0.8447, 0.9856, 0.906], ["O", 0.9425, 0.4615, 0.7563], ["O", 0.1847, 0.3705, 0.9612], ["O", 0.7473, 0.0171, 0.8504], ["Ta", 0.3964, 0.72, 0.7213], ["O", 0.3922, 0.9667, 0.9101], ["O", 0.4783, 0.3979, 0.755], ["O", 0.3656, 0.1454, 0.959], ["Ta", 0.8365, 0.1311, 0.8798], ["O", 0.6406, 0.5902, 0.8821], ["Ta", 0.5386, 0.4805, 0.8488], ["O", 0.4597, 0.0837, 0.7972], ["O", 0.531, 0.4116, 0.8068], ["Ta", 0.7618, 0.3061, 0.7487], ["Ta", 0.0025, 0.8311, 0.6632], ["O", 0.8166, 0.1494, 0.6433], ["Ta", 0.3242, 0.5084, 0.9377], ["Ta", 0.0496, 0.0982, 0.7874], ["Ta", 0.0472, 0.5106, 0.8834], ["O", 0.3888, 0.3569, 0.6873], ["O", 0.0471, 0.124, 0.7473], ["O", 0.2728, 0.1676, 0.783], ["O", 0.8635, 0.0288, 0.7942], ["O", 0.0108, 0.5104, 0.6436], ["O", 0.2902, 0.6392, 0.6423], ["O", 0.1656, 0.3477, 0.6435], ["O", 0.1139, 0.5181, 0.7974], ["Ta", 0.0867, 0.6383, 0.7705], ["O", 0.3033, 0.6606, 0.9632], ["O", 0.9831, 0.5223, 0.9603], ["O", 0.3124, 0.1522, 0.6435], ["O", 0.9385, 0.7804, 0.9088], ["O", 0.5254, 0.9084, 0.7408], ["O", 0.4396, 0.2704, 0.8564], ["Zn", 0.6764, 0.8707, 0.8207], ["Ta", 0.9665, 0.029, 0.7106], ["Ta", 0.0566, 0.8032, 0.8279], ["O", 0.0967, 0.9594, 0.6951], ["O", 0.4708, 0.5276, 0.9607], ["O", 0.5592, 0.7781, 0.689], ["Ta", 0.6806, 0.0065, 0.6646], ["O", 0.1616, 0.8086, 0.9583], ["Zn", 0.2029, 0.3323, 0.8805], ["O", 0.6584, 0.2741, 0.9605], ["O", 0.9175, 0.8135, 0.8543], ["O", 0.2074, 0.8005, 0.8015], ["Ta", 0.3823, 0.104, 0.8765], ["Ta", 0.8371, 0.6421, 0.8784], ["O", 0.5391, 0.1837, 0.7462], ["Ta", 0.8414, 0.7038, 0.7281], ["O", 0.5302, 0.5611, 0.6438], ["Ta", 0.8609, 0.4554, 0.6767], ["O", 0.7532, 0.3795, 0.711], ["O", 0.0059, 0.9773, 0.6422], ["Ta", 0.9828, 0.666, 0.9392], ["O", 0.7258, 0.6084, 0.7594], ["Ta", 0.6535, 0.694, 0.6692], ["O", 0.0249, 0.169, 0.8746], ["O", 0.0076, 0.6474, 0.8586], ["Ta", 0.2708, 0.1745, 0.6809], ["O", 0.9887, 0.9967, 0.9615], ["O", 0.3945, 0.6939, 0.915], ["Ta", 0.3213, 0.7961, 0.932], ["Zn", 0.4768, 0.469, 0.7183], ["Zn", 0.32, 0.2178, 0.9282], ["O", 0.8678, 0.8739, 0.7416], ["Ta", 0.3909, 0.9344, 0.8215], ["O", 0.643, 0.7874, 0.781], ["O", 0.8837, 0.5304, 0.9054], ["O", 0.0077, 0.7215, 0.7445], ["O", 0.5285, 0.9808, 0.6424], ["O", 0.4884, 0.043, 0.8551], ["O", 0.345, 0.4457, 0.8496], ["O", 0.6769, 0.8383, 0.9621], ["O", 0.1432, 0.4518, 0.9076], ["O", 0.05, 0.9417, 0.8054], ["O", 0.7258, 0.3744, 0.6469], ["Ta", 0.8309, 0.9889, 0.9464], ["O", 0.6178, 0.1004, 0.6925], ["O", 0.1489, 0.6913, 0.9108], ["O", 0.698, 0.1179, 0.911], ["O", 0.3585, 0.1036, 0.7049], ["O", 0.9517, 0.648, 0.8016], ["O", 0.6939, 0.334, 0.7845], ["O", 0.9302, 0.6455, 0.6891], ["O", 0.4806, 0.6258, 0.7417], ["O", 0.6979, 0.8591, 0.6426], ["O", 0.2324, 0.9301, 0.8484], ["O", 0.4811, 0.9634, 0.9594], ["O", 0.162, 0.5248, 0.8523], ["O", 0.8173, 0.0423, 0.6973], ["Ta", 0.5564, 0.5928, 0.7801], ["Ta", 0.4722, 0.0282, 0.7173], ["O", 0.3664, 0.5314, 0.7933], ["O", 0.8457, 0.8268, 0.6904], ["O", 0.1088, 0.1892, 0.6918], ["O", 0.2472, 0.6794, 0.7489], ["O", 0.7326, 0.4921, 0.848], ["Ta", 0.1632, 0.4883, 0.6645], ["Ta", 0.463, 0.2524, 0.7796], ["Ta", 0.2164, 0.4566, 0.8182], ["O", 0.5067, 0.226, 0.9071], ["O", 0.6645, 0.5893, 0.7017], ["O", 0.8346, 0.1436, 0.9622], ["O", 0.6059, 0.6424, 0.8242], ["O", 0.1137, 0.2654, 0.8103], ["O", 0.3385, 0.3815, 0.9113], ["Ta", 0.5641, 0.1331, 0.9339], ["O", 0.2131, 0.0798, 0.8946], ["O", 0.8982, 0.3274, 0.8735], ["O", 0.8525, 0.6777, 0.9623], ["O", 0.4835, 0.8402, 0.8188], ["Zn", 0.013, 0.9734, 0.8886], ["Zn", 0.7128, 0.9626, 0.7606], ["Zn", 0.785, 0.4781, 0.8104], ["O", 0.3479, 0.8486, 0.7018], ["O", 0.1334, 0.8114, 0.6423], ["O", 0.7832, 0.1557, 0.75], ["O", 0.9936, 0.4078, 0.6898]]}, "definitions": "The barrier for holes is the channel's valence edge less the insulator's, and that for electrons is the insulator's conduction edge less the channel's. By our own rule, the glass's valence edge passes over one filled level for every 20 anions, which in oxides usually puts it 0.2 to 0.7 eV under the highest, and with nitrogen can put it further. Its conduction edge passes over up to as many empty levels that are spread over fewer than ten atoms.", "run_times": ["r²SCAN and HSE06 on the channel's crystal (4 atoms): 11 s on 16 vCPUs (Intel Xeon).", "melt, quench and vibrations of the glass with PET-MAD, 6 runs (96 atoms): 1,755 to 1,874 s each on 4 vCPUs (AMD EPYC).", "r²SCAN relaxation of the glass in the DFT code, 6 runs (96 atoms): 202 to 1,377 s each on 16 vCPUs (Intel Xeon).", "levels of the glass in the DFT code, once with HSE06 and twice with dielectric-dependent PBE0, 6 runs (96 atoms): 264 to 570 s each on 16 vCPUs (Intel Xeon).", "melt and quench of the insulator on the channel with PET-MAD, 10 runs (289 atoms): 1,245 to 1,993 s each on 16 vCPUs (AMD EPYC).", "r²SCAN relaxation of the stack in the DFT code, 10 runs (379 atoms): 379 to 1,254 s each on 16 vCPUs (Intel Xeon)."]}